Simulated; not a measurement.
{"formula": "GaPTeS3", "space_group": "P1", "property": "band gap under pressure", "method": {"name": "r²SCAN+rVV10, from cells of slightly less and more volume with the shape and atoms relaxed, at 0 K", "program": "dft", "known_error": "In our tests of r²SCAN on nine mostly stiff crystals without moments, the gap's dE/d ln V was on average 1.0 eV from the measured one and its dE/dP 7 meV per GPa, though a soft crystal's error per GPa can be many times that."}, "notes": ["The slopes leave out spin–orbit coupling, which can change them.", "The remaining notes are on the crystal's structure and ground state.", "The gap in r²SCAN+rVV10 is typically 20 to 30% too narrow, by our tests."], "values": {"gap_slope_with_pressure_meV_per_GPa": -152, "gap_slope_with_log_volume_eV": 3.59, "least_direct_gap_slope_with_log_volume_eV": 1.5, "hydrostatic_bulk_modulus_GPa": 23.6}, "structure": {"cell": {"a": 5.595, "b": 5.894, "c": 5.936, "alpha": 115.59, "beta": 117.56, "gamma": 90.86}, "sites": [["Ga", "1a", 0, 0, 0], ["P", "1a", 0.2647, 0.7768, 0.5118], ["Te", "1a", 0.8523, 0.4099, 0.2385], ["S", "1a", 0.1552, 0.091, 0.7406], ["S", "1a", 0.3665, 0.8762, 0.2682], ["S", "1a", 0.5955, 0.6699, 0.7508]], "relaxed_in": "r²SCAN+rVV10", "starting_structure": "a calculated one from the Open Quantum Materials Database"}, "ground_state": {"method": "r²SCAN+rVV10", "program": "dft", "energy_above_hull_meV_per_atom": 74, "band_gap_eV": 1.59, "band_gap_with_spin_orbit_eV": 1.59, "magnetic_order": "none"}, "notes_on_the_results": {"notes": ["With 2% less and more volume (steps of 0.02 in ln V), and the shape and atoms relaxed, the pressure changes by +0.49 and −0.45 GPa, which is a bulk modulus of 23.6 GPa. Each 1% of volume changes a by 0.46%, b by 0.67% and c by 0.16%, and the angles too.", "The r²SCAN+rVV10 gap changes by −73 meV when squeezed and by +71 meV when stretched, so dE/d ln V is 3.59 eV and dE/dP is −152.1 meV per GPa.", "The least direct gap changes by −31 meV when squeezed and by +29 meV when stretched, so its dE/d ln V is 1.50 eV and its dE/dP is −63.7 meV per GPa."]}, "run_times": {"this_property": ["r²SCAN+rVV10 relaxation in a fixed cell, 11 runs (6 atoms, 294 k-points): from 11 s (3 steps) to 37 s (5 steps) on 16 vCPUs (AMD EPYC), summing to 4.2 min.", "r²SCAN+rVV10 single point with band energies, 3 runs (6 atoms, 4×4×4 k-mesh): from 13 s (bands at 120 k-points) to 17 s (bands at 105 k-points) on 4 vCPUs (AMD EPYC), summing to 46 s.", "Together these used 71 vCPU-minutes."]}}